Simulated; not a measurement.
{"formula": "BaCa2PdO5", "space_group": "Immm", "property": "orbital make-up of the electronic states", "method": {"name": "r²SCAN, with Löwdin's projections of the states", "program": "our DFT code", "known_error": "In our tests on 61 crystals, our DFT code and VASP agreed within 0.05 eV on a centre and 1 point on a share nine times in ten, but another choice of orbitals often changes a share by 10 to 60% of itself, and typically moves a centre by 0.1 eV, or by 0.3 for an early metal's d and 0.7 for a metal's p."}, "notes": ["Our DFT code projects the states on free atoms' orbitals, made orthogonal by Löwdin's method, and our own script averages over energy, so counts and shares are approximate.", "A shell's centre is the mean energy of the middle 80% of its filled states, over all its element's atoms, and its marks are the means around their 10% and 90% points. Its count includes its share of the bonds, so a formally empty shell has one too.", "What a shell has below the lowest energy that is counted, as in the 2s bands of N, O and F, is left out, so its count can be short.", "Energies are from the Fermi level, and states are counted down to −12 eV, or −17 for Ba 5p. A shell may have gaps between its marks, so its centre is a mean and needn't be a level. Weight in a distant band can pull a mark far out, and the centre too.", "Densities of states are of both spins, and are converged to about 5%, except beside narrow peaks and in dips. Those at the Fermi level are averaged over about 0.1 eV, so beside a steep edge they take in its tail.", "The rest of the states lies in shells that aren't named, such as most elements' outer s, or in no orbital, as between the atoms. Most metals' empty p shells aren't projected on, so their neighbours' counts and shares take in part of that weight.", "The empty d shells of Ba and Ca are projected on for the shares, and not for the counts.", "The d shells of Ba and Ca are wide enough to take in part of the neighbours' states, so their weight at the Fermi level can be too high.", "These states are calculated without spin–orbit coupling, which would split Ba 5p."], "caution": "The crystal's structure or ground state is in some doubt; see the notes after the results.", "structure": {"cell": {"a": 3.893, "b": 5.786, "c": 11.12}, "sites": [["Ba", "2a", 0, 0, 0], ["Ca", "4j", 0.5, 0, 0.2891], ["Pd", "2c", 0.5, 0.5, 0], ["O", "2d", 0.5, 0, 0.5], ["O", "8l", 0, 0.2345, 0.3646]], "relaxed_in": "r²SCAN", "starting_structure": "a calculated one, made by putting other elements into a structure from the Materials Project or the Crystallography Open Database and relaxing it with the learned potential PET-OMat"}, "values": {"filled_shells": {"Ba 5p": {"electrons_per_atom": 5.9, "centre_eV": -11.23, "lower_mark_eV": -11.4, "upper_mark_eV": -10.4}, "Pd 4d": {"electrons_per_atom": 7.8, "centre_eV": -3.99, "lower_mark_eV": -5.9, "upper_mark_eV": -0.5}, "O 2p": {"electrons_per_atom": 5.2, "centre_eV": -2.14, "lower_mark_eV": -5.0, "upper_mark_eV": -0.6}}, "states_at_the_fermi_level_per_eV_per_atom": 0.056, "mean_states_per_eV_per_atom_in_ranges_from_the_fermi_level": {"−1.5 to 0 eV": 0.95, "−0.3 to 0 eV": 0.23, "0 to 0.3 eV": 0.052, "0 to 1.5 eV": 0.048}, "shares_at_the_fermi_level_percent": {"O 2p": 55, "Pd 4d": 38, "Ca 3d": 2, "Ba 5d": 1, "the rest": 4}, "states_at_the_fermi_level_per_eV_per_atom_of_its_element": {"Ba 5d": 0.003, "Ca 3d": 0.006, "Pd 4d": 0.19, "O 2p": 0.056}}, "ground_state": {"method": "r²SCAN", "program": "our DFT code", "energy_above_hull_meV_per_atom": 37, "magnetic_order": "none"}, "notes_on_the_results": {"notes": ["Within 1.5 eV of the Fermi level the density of states, per eV and atom and averaged over about 0.1 eV, is highest (1.41) at −0.60 eV. It stays above half of that from −2.12 to −0.33 eV, which reaches beyond those 1.5 eV. Within 1.5 eV of the Fermi level it is lowest (0.038) at +0.10 eV.", "The remaining notes are on the crystal's structure and ground state.", "The ground state's bands, in r²SCAN, touch or overlap only slightly, and that functional can close a real gap."]}, "run_times": {"this_property": ["Our DFT code, r²SCAN single point with density of states, 2 runs (9 atoms, 10×10×10 k-mesh, 18×18×18 k-mesh for the density of states): 37 to 38 s each on 16 vCPUs (AMD EPYC).", "Of these, the runs added for the analysis of the shells (methods run: r²SCAN) used 9.9 vCPU-minutes.", "Of these, the runs added for the analysis of the Fermi level (methods run: r²SCAN) used 10 vCPU-minutes.", "A calculation may also rest on runs that weren't added for it."]}}